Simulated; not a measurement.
{"formula": "FeNi6Cu", "space_group": "P-6m2", "property": "Bader charges", "method": {"name": "r²SCAN, with Bader's analysis of the density", "program": "our DFT code", "known_error": "In our tests on over 100 crystals, our DFT code's and VASP's mean charges of an element differed by 0.01 e in the median, and by about 0.3 e at most, in perchlorates, where our DFT code's match a calculation with all the electrons."}, "notes": ["A Bader charge is not an oxidation state: in a salt it's usually smaller, and in an alloy it also counts how the atoms share the space.", "Our own script averages the atoms' charges, and gives any maximum of the density on a bond between two like atoms of a non-metal or metalloid to those atoms.", "Electrons between the atoms, as in an electride, count as an atom's unless the density has a maximum there.", "The remaining notes are on the crystal's structure and ground state.", "r²SCAN puts the magnetic metals Cr, Fe and Co too low in energy beside many of their compounds, so one that has been made can seem unstable, most of all where that element is among its competing phases.", "r²SCAN can give a metal moments that are too large, or that the real one lacks, and can choose the wrong order."], "caution": "The crystal's structure or ground state is in some doubt; see the notes after the results.", "structure": {"cell": {"a": 4.973, "c": 4.034}, "sites": [["Fe", "1a", 0, 0, 0], ["Ni", "3j", 0.5004, 0.4996, 0], ["Ni", "3k", 0.831, 0.169, 0.5], ["Cu", "1d", "1/3", "2/3", 0.5]], "relaxed_in": "r²SCAN", "starting_structure": "a calculated one from the Alexandria database"}, "values": {"mean_charges_e": {"Fe": 0.49, "Ni": -0.09, "Cu": 0.06}, "mean_basin_volumes_Å3": {"Fe": 10.2, "Ni": 11.0, "Cu": 10.5}}, "ground_state": {"method": "r²SCAN", "program": "our DFT code", "energy_above_hull_meV_per_atom": 54, "magnetic_order": "ferromagnetic"}, "notes_on_the_results": {"notes": ["The remaining notes are on the crystal's structure and ground state.", "Another structure of this formula, one from Alexandria in space group P4/mmm, lies 30 meV per atom below the crystal."]}, "run_times": {"this_property": ["Our DFT code, r²SCAN single point with Bader charges (8 atoms, 1,200 k-points, spin-polarised): 3.1 min on 4 vCPUs (Intel Xeon)."]}}